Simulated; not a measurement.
{"formula": "La2O2(SeO3)", "space_group": "Pc", "property": "second-order optical susceptibility", "method": {"name": "r²SCAN perturbation theory to third order, for the electrons at low frequency with the ions held", "program": "The DFT code, with our own scripts for the figures over directions", "known_error": "In our tests on 17 crystals with gaps over 1.5 eV in r²SCAN, a main entry was typically 15% from the one measured with infrared light and at worst 3 times it, in NaNO₂, and small entries were far rougher."}, "notes": ["The response has local fields but no excitons, and keeps r²SCAN's own gap, which is about 4.0 eV on its k-mesh, though a mesh can miss the band edges.", "d is half of χ⁽²⁾, in Voigt's notation with x along a, y along b and z normal to both. Symmetry, and Kleinman's at low frequency, gives the entries that aren't listed, and all change sign in the inverted crystal.", "A powder's d is Kurtz and Perry's root mean square over orientations, which ignores phase matching. The largest d is a size, without its sign.", "Miller's ratio is the powder's d over the cube of the mean linear susceptibility.", "The remaining notes are on the crystal's structure and ground state.", "The gap in r²SCAN is typically 20 to 30% too narrow, by our tests."], "caution": "The crystal's structure or ground state is in some doubt; see the notes after the results.", "values": {"powder_d_pm_per_V": 0.67, "largest_d_with_pump_and_harmonic_polarised_alike_pm_per_V": 0.94, "light_polarised_for_that_d": "at θ = 69° from z and φ = 180° from x", "d_pm_per_V": {"d11": 0.73, "d33": -0.72, "d32": -0.51, "d31": -0.37, "d13": -0.12, "d12": -0.03}, "refractive_indices_for_light_polarised": {"at θ = 72° from z and φ = 0° from x": 1.895, "along b": 1.91, "along c": 1.942}, "miller_ratio_pm_per_V": 0.035}, "structure": {"cell": {"a": 8.858, "b": 11.278, "c": 5.719, "beta": 108.39}, "sites": [["La", "2a", 0, 0.1097, 0], ["La", "2a", 0.338, 0.1154, 0.6548], ["La", "2a", 0.6402, 0.3838, 0.8163], ["La", "2a", 0.6615, 0.111, 0.3373], ["Se", "2a", 0.3237, 0.3697, 0.1417], ["Se", "2a", 0.9628, 0.3645, 0.4531], ["O", "2a", 0.0286, 0.2518, 0.6532], ["O", "2a", 0.1654, 0.0007, 0.8298], ["O", "2a", 0.2466, 0.261, 0.2734], ["O", "2a", 0.4498, 0.2902, 0.0253], ["O", "2a", 0.4567, 0.4427, 0.3846], ["O", "2a", 0.4938, 0.0119, 0.9921], ["O", "2a", 0.6073, 0.2129, 0.6736], ["O", "2a", 0.8197, 0.4312, 0.5529], ["O", "2a", 0.8339, 0.0018, 0.1665], ["O", "2a", 0.8457, 0.2883, 0.1967]], "relaxed_in": "r²SCAN", "starting_structure": "a guess, made by putting other elements into another crystal's structure, and relaxing or resizing it with learned potentials"}, "ground_state": {"method": "r²SCAN", "program": "dft", "energy_above_hull_meV_per_atom": 8, "magnetic_order": "none"}, "notes_on_the_results": {"notes": ["The remaining notes are on the crystal's structure and ground state.", "The crystal lies 8 meV per atom above another structure of this formula, one from our own calculations in space group Cmc2_1."]}, "run_times": {"this_property": ["r²SCAN DFPT Raman tensors and χ⁽²⁾ with their ground state (32 atoms, 12 k-points, 45-point k-mesh for the density and further k-points of its own for the field's response): 7.5 min on 16 vCPUs (Intel Xeon)."]}}